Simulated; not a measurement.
{"formula": "RbAg2FeF8", "space_group": "P-1", "property": "effective masses", "method": {"name": "r²SCAN+U without spin–orbit coupling or phonons, as the bare bands' conductivity masses, averaged over each edge's carriers at 300 K", "program": "The DFT code and BoltzTraP2 26.3.1"}, "notes": ["A carrier's mass is the harmonic mean over directions.", "The distance to the next band is the least at one k-point, among the states within 0.1 eV of the edge.", "The moments are held in their order, which a real crystal may have lost at 300 K. Another order, even of nearly the same energy, can halve or double a heavy mass.", "Values are capped at 50 mₑ. A heavier mass is only rough, and the interpolation's noise can make it far too light.", "These masses can depend strongly on the U, and with the same U two codes differed by a quarter in one of our tests. Real carriers in such a crystal may hop as small polarons, which are left out.", "The remaining notes are on the crystal's structure and ground state.", "r²SCAN+U can choose the wrong magnetic order, or give one to a crystal that really has none."], "caution": "Some of these results are doubtful; see the notes after them.", "values": {"electron_mass_mₑ": 3.2, "electron_masses_by_direction_mₑ": {"along [1−10]": 1.1, "along [110]": 24, "normal to the ab plane": "over 50"}, "electron_density_of_states_mass_mₑ": 7.0, "effective_density_of_conduction_states_at_300_K_per_cm3": 4.6e+20, "distance_to_the_next_conduction_band_of_its_spin_eV": 0.14, "hole_mass_mₑ": 3.6, "hole_masses_by_direction_mₑ": {"at 3° from [1−10]": 1.4, "at 6° from [110]": 13, "at 2° from the normal to the ab plane": "over 50"}, "hole_density_of_states_mass_mₑ": 5.5, "effective_density_of_valence_states_at_300_K_per_cm3": 3.3e+20, "distance_to_the_next_valence_band_of_its_spin_eV": 0.06}, "structure": {"cell": {"a": 4.897, "b": 5.053, "c": 7.696, "alpha": 94.37, "beta": 88.53, "gamma": 86.69}, "sites": [["Rb", "1a", 0, 0, 0], ["Ag", "2i", 0.4619, 0.4791, 0.7201], ["Fe", "1b", 0, 0, 0.5], ["F", "2i", 0.1752, 0.7823, 0.3054], ["F", "2i", 0.147, 0.7699, 0.6673], ["F", "2i", 0.3087, 0.2262, 0.5201], ["F", "2i", 0.5657, 0.7207, -0.0773]], "relaxed_in": "r²SCAN+U (U = 2.5 eV on Fe)", "starting_structure": "a calculated one from the Alexandria database"}, "ground_state": {"method": "r²SCAN+U", "program": "dft", "energy_above_hull_meV_per_atom": 69, "magnetic_order": "antiferromagnetic"}, "notes_on_the_results": {"notes": ["Electrons: 1.12 mₑ along [1−10], 23.8 along [110] and 4000 normal to the ab plane, with a harmonic mean of 3.20. Their density-of-states mass, with all bands and valleys, is 6.97 mₑ. At the edge's own wavevector, the next band of its spin lies 0.32 eV higher. Among the states within 0.1 eV of the edge, that vertical distance falls to about 0.14 eV.", "Holes: 1.36 mₑ at 3° from [1−10], 13.4 at 6° from [110] and 70 at 2° from the normal to the ab plane, with a harmonic mean of 3.64. Their density-of-states mass, with all bands and valleys, is 5.54 mₑ. At the edge's own wavevector, the next band of its spin lies 0.36 eV lower. Among the states within 0.1 eV of the edge, that vertical distance falls to about 0.06 eV.", "The gap of these bands, 1.04 eV, is well under HSE06's, 2.73, but HSE06 can overstate the gaps of such compounds, so either may be the nearer.", "The magnetic cell is twice as large as the crystal's primitive cell. That folds the bands, so the next band can be the same one, brought from another wavevector.", "The remaining notes are on the crystal's structure and ground state.", "The crystal's relaxation moved far from the starting structure.", "The crystal has moments on Ag, which has no U, and in our tests on such compounds the gap in r²SCAN+U was typically a third of HSE06's."], "on_the_method": {"known_error": "We have no test on magnets or on bands as narrow as its electrons' and holes', whose masses depend strongly on the functional and the U, and whose real carriers often hop as small polarons."}}, "run_times": {"this_property": ["r²SCAN+U single point with band energies, 6 runs (24 atoms, 112 k-points, spin-polarised): from 39 s (bands at 1 k-point) to 2.2 min (bands at 320 k-points) on 16 vCPUs (Intel Xeon), summing to 10 min.", "BoltzTraP2, band interpolation and Boltzmann transport (24 atoms, 8 bands, 605 irreducible k-points): 9 s on 4 vCPUs (AMD EPYC).", "Together these used 2.7 vCPU-hours."]}}